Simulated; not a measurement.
{"material": "Ag(001) on W₅Si₃(101) (W₅Si₃ structure)", "family": "metal films on silicides and a germanide", "design": {"metal": "Ag(001)", "substrate": "W5Si3(101)"}, "interface": "Ag(001) on W₅Si₃(101) (W₅Si₃ structure)", "metal_structure": "fcc", "model": "A clean film on a clean face, at 0 K. It is strained to a common cell with at least six of its atoms to a layer, and never to a smaller one or a multiple of that, even where the two lattices match, so it usually meets the face at many different sites. The work of adhesion is the work to part them, or twice the metal's surface energy if that is less. The contact angle follows from it by the Young–Dupré equation.", "method": "r²SCAN+rVV10 with PAW at 450 eV, in the DFT code. The learned potential PET-MAD searched for the face's reconstruction and the film's placing, and DFT relaxed the lowest that it found, with the ceramic's lower half held and the film's outer layers rigid. There is no dipole correction. Each material's crystal and surface energy, and an insulator's band edges, were calculated once beforehand, and aren't among this design's timed runs.", "check_against_measurements": {"summary": "No measurement of wetting was found for these crystals, so the values are unchecked. On insulating oxides and halides, the same method's changes were 0.73 J/m² off, against 0.84 for predicting none.", "properties": {}}, "warnings": ["To fit the cell, the film is strained by over 7% in one direction, far more than a thick film would hold. The work to part is that strained film's, while the metal's surface energy, which sets the contact angle and caps the work of adhesion, is the unstrained one."], "work_of_adhesion_J_per_m2": 2.44, "work_to_part_J_per_m2": 2.44, "work_to_part_before_sides_relax_J_per_m2": 2.72, "work_to_part_by_PET_MAD_J_per_m2": 1.95, "given_back_as_sides_relax_J_per_m2": {"film": 0.17, "ceramic": 0.11}, "contact_angle_degrees": 27, "metal_surface_energy_J_per_m2": 1.29, "ceramic_surface_energy_mean_of_both_faces_J_per_m2": 2.68, "first_layer_above_highest_ceramic_atom_angstrom": 2.02, "first_layer_to_nearest_ceramic_atom": {"Ag–W": {"least_angstrom": 2.6, "mean_angstrom": 2.9, "film_atoms": 13, "film_atoms_near_the_least": 9, "near_means_within_angstrom": 0.35}, "Ag–Si": {"least_angstrom": 2.53, "mean_angstrom": 3.06, "film_atoms": 13, "film_atoms_near_the_least": 6, "near_means_within_angstrom": 0.35}}, "in_the_top_angstrom_of_a_cell_of_the_bare_face": "4 W and 3 Si", "area_angstrom2": 103.6, "film_principal_strains": [0.0387, -0.076], "angle_as_laid_between_film_shortest_in_plane_bond_and_face_shortest_repeat_degrees": 11.0, "k_mesh": [3, 3, 1], "crystals": ["W₅Si₃ is indexed in I4/mcm, with a = 9.601 Å, c = 4.930 Å, as DFT relaxed it. It started from the Materials Project's entry mp-31219, which PET-MAD relaxed first."], "structure_relaxed_by_PET_MAD": {"cell_angstrom": [[6.381, 7.173, 0.0], [-8.064, 7.173, 0.0], [0.0, 0.0, 26.889]], "elements": ["W", "W", "Si", "Si", "W", "W", "Si", "Si", "W", "W", "W", "W", "Si", "Si", "W", "W", "W", "W", "Si", "Si", "W", "W", "Si", "Si", "W", "W", "W", "W", "Si", "Si", "W", "W", "W", "W", "Si", "Si", "W", "W", "Si", "Si", "W", "W", "W", "W", "Si", "Si", "W", "W", "W", "W", "Si", "Si", "W", "W", "Si", "Si", "W", "W", "W", "W", "Si", "Si", "W", "W", "Ag", "Ag", "Ag", "Ag", "Ag", "Ag", "Ag", "Ag", "Ag", "Ag", "Ag", "Ag", "Ag", "Ag", "Ag", "Ag", "Ag", "Ag", "Ag", "Ag", "Ag", "Ag", "Ag", "Ag", "Ag", "Ag", "Ag", "Ag", "Ag", "Ag", "Ag", "Ag", "Ag", "Ag", "Ag", "Ag", "Ag", "Ag", "Ag", "Ag", "Ag", "Ag", "Ag", "Ag", "Ag", "Ag", "Ag", "Ag", "Ag", "Ag", "Ag", "Ag"], "positions_angstrom": [[-4.353, 7.464, 5.5], [2.869, 7.464, 5.5], [0.559, 3.776, 5.663], [-0.282, 10.949, 5.663], [-1.621, 8.694, 5.99], [-0.779, 1.521, 5.99], [-3.872, 9.923, 5.598], [-3.03, 2.75, 5.598], [0.414, 6.308, 5.789], [-6.808, 6.308, 5.789], [2.89, 4.861, 6.21], [-4.333, 4.861, 6.21], [5.059, 6.233, 5.819], [-2.164, 6.233, 5.819], [-6.141, 9.03, 6.641], [1.081, 9.03, 6.641], [-2.36, 11.345, 7.206], [-1.519, 4.172, 7.206], [1.93, 6.823, 7.795], [-5.292, 6.823, 7.795], [-3.269, 8.324, 7.948], [3.953, 8.324, 7.948], [-4.627, 10.507, 8.071], [2.595, 10.507, 8.071], [-0.639, 6.922, 8.001], [-1.481, 14.095, 8.001], [1.049, 4.452, 8.242], [0.208, 11.625, 8.242], [-0.186, 2.312, 8.461], [-1.028, 9.485, 8.461], [3.961, 5.775, 8.833], [-3.261, 5.775, 8.833], [-6.014, 8.841, 9.476], [1.208, 8.851, 9.465], [-1.871, 12.313, 9.863], [-1.031, 5.139, 9.888], [-3.128, 10.146, 10.083], [-2.296, 2.975, 10.112], [2.582, 4.106, 10.234], [-4.621, 4.124, 10.25], [-1.452, 7.678, 10.269], [-0.619, 0.514, 10.289], [1.208, 6.271, 10.374], [-6.007, 6.292, 10.349], [-3.986, 7.78, 10.573], [3.224, 7.789, 10.573], [0.281, 3.287, 11.01], [-0.552, 10.491, 11.023], [4.069, 5.578, 11.645], [-3.106, 5.6, 11.708], [1.058, 1.172, 12.197], [0.246, 8.374, 12.106], [-4.892, 9.782, 12.15], [2.363, 9.805, 12.189], [1.779, 4.66, 12.643], [0.929, 11.922, 12.603], [-2.362, 8.396, 12.518], [4.781, 8.288, 12.612], [-0.456, 5.964, 12.509], [-1.312, 13.092, 12.39], [-2.565, 10.906, 12.642], [-1.669, 3.677, 12.688], [-4.859, 7.235, 12.968], [2.278, 7.14, 12.903], [3.162, 16.987, 14.917], [-1.175, 13.734, 15.063], [-3.839, 13.212, 14.667], [0.42, 16.927, 14.945], [-2.257, 16.256, 15.122], [-5.047, 15.997, 14.988], [-7.864, 15.285, 14.84], [-0.347, 19.786, 15.064], [-2.999, 18.888, 15.089], [-5.854, 18.759, 14.851], [-0.636, 10.94, 14.752], [-4.042, 21.367, 14.864], [1.416, 14.255, 15.595], [-1.379, 9.135, 17.063], [0.37, 12.407, 17.245], [-2.305, 11.841, 17.014], [2.283, 15.987, 17.359], [-0.486, 15.328, 17.293], [-3.163, 14.57, 17.173], [-5.88, 14.27, 17.149], [1.392, 18.703, 17.061], [-1.286, 18.031, 17.196], [-4.036, 17.395, 17.23], [-6.779, 16.959, 17.05], [-2.19, 20.777, 17.155], [-4.874, 20.126, 17.263], [3.182, 17.476, 19.352], [-1.365, 13.613, 19.352], [-4.078, 13.061, 19.352], [0.469, 16.924, 19.352], [-2.244, 16.372, 19.352], [-4.957, 15.82, 19.352], [-7.67, 15.268, 19.352], [-0.41, 19.683, 19.352], [-3.123, 19.131, 19.352], [-5.836, 18.579, 19.352], [-0.486, 10.854, 19.352], [-4.003, 21.89, 19.352], [1.348, 14.165, 19.352], [-1.403, 9.199, 21.389], [0.431, 12.51, 21.389], [-2.282, 11.958, 21.389], [2.265, 15.82, 21.389], [-0.448, 15.268, 21.389], [-3.161, 14.717, 21.389], [-5.874, 14.165, 21.389], [1.386, 18.579, 21.389], [-1.327, 18.027, 21.389], [-4.04, 17.476, 21.389], [-6.753, 16.924, 21.389], [-2.206, 20.786, 21.389], [-4.919, 20.234, 21.389]]}, "structure_relaxed_by_DFT": {"cell_angstrom": [[6.381, 7.173, 0.0], [-8.064, 7.173, 0.0], [0.0, 0.0, 26.889]], "elements": ["W", "W", "Si", "Si", "W", "W", "Si", "Si", "W", "W", "W", "W", "Si", "Si", "W", "W", "W", "W", "Si", "Si", "W", "W", "Si", "Si", "W", "W", "W", "W", "Si", "Si", "W", "W", "W", "W", "Si", "Si", "W", "W", "Si", "Si", "W", "W", "W", "W", "Si", "Si", "W", "W", "W", "W", "Si", "Si", "W", "W", "Si", "Si", "W", "W", "W", "W", "Si", "Si", "W", "W", "Ag", "Ag", "Ag", "Ag", "Ag", "Ag", "Ag", "Ag", "Ag", "Ag", "Ag", "Ag", "Ag", "Ag", "Ag", "Ag", "Ag", "Ag", "Ag", "Ag", "Ag", "Ag", "Ag", "Ag", "Ag", "Ag", "Ag", "Ag", "Ag", "Ag", "Ag", "Ag", "Ag", "Ag", "Ag", "Ag", "Ag", "Ag", "Ag", "Ag", "Ag", "Ag", "Ag", "Ag", "Ag", "Ag", "Ag", "Ag", "Ag", "Ag", "Ag", "Ag"], "positions_angstrom": [[-4.353, 7.464, 5.5], [2.869, 7.464, 5.5], [0.559, 3.776, 5.663], [-0.282, 10.949, 5.663], [-1.621, 8.694, 5.99], [-0.779, 1.521, 5.99], [-3.872, 9.923, 5.598], [-3.03, 2.75, 5.598], [0.414, 6.308, 5.789], [-6.808, 6.308, 5.789], [2.89, 4.861, 6.21], [-4.333, 4.861, 6.21], [5.059, 6.233, 5.819], [-2.164, 6.233, 5.819], [-6.141, 9.03, 6.641], [1.081, 9.03, 6.641], [-2.36, 11.345, 7.206], [-1.519, 4.172, 7.206], [1.93, 6.823, 7.795], [-5.292, 6.823, 7.795], [-3.269, 8.324, 7.948], [3.953, 8.324, 7.948], [-4.627, 10.507, 8.071], [2.595, 10.507, 8.071], [-0.639, 6.922, 8.001], [-1.481, 14.095, 8.001], [1.049, 4.452, 8.242], [0.208, 11.625, 8.242], [-0.186, 2.312, 8.461], [-1.028, 9.485, 8.461], [3.961, 5.775, 8.833], [-3.261, 5.775, 8.833], [-6.011, 8.844, 9.474], [1.208, 8.853, 9.477], [-1.848, 12.344, 9.851], [-1.011, 5.184, 9.913], [-3.086, 10.196, 10.078], [-2.248, 3.027, 10.108], [2.588, 4.121, 10.256], [-4.611, 4.143, 10.264], [-1.423, 7.707, 10.296], [-0.573, 0.529, 10.329], [1.247, 6.305, 10.364], [-5.952, 6.331, 10.342], [-3.959, 7.831, 10.555], [3.256, 7.821, 10.546], [0.301, 3.292, 11.033], [-0.524, 10.527, 11.072], [4.078, 5.605, 11.66], [-3.072, 5.64, 11.703], [1.007, 1.198, 12.343], [0.244, 8.379, 12.156], [-4.91, 9.775, 12.146], [2.352, 9.81, 12.177], [1.83, 4.642, 12.699], [0.994, 11.943, 12.629], [-2.366, 8.417, 12.537], [4.755, 8.3, 12.629], [-0.432, 5.955, 12.49], [-1.281, 13.087, 12.352], [-2.585, 10.929, 12.673], [-1.669, 3.679, 12.693], [-4.869, 7.228, 12.933], [2.29, 7.126, 12.892], [3.152, 17.016, 14.906], [-1.216, 13.668, 15.054], [-3.886, 13.231, 14.702], [0.42, 16.913, 14.888], [-2.242, 16.238, 15.076], [-5.071, 16.0, 14.965], [-7.902, 15.282, 14.792], [-0.374, 19.806, 15.038], [-2.997, 18.876, 15.053], [-5.868, 18.725, 14.864], [-0.623, 10.902, 14.71], [-4.072, 21.329, 14.802], [1.382, 14.226, 15.528], [-1.393, 9.148, 17.004], [0.363, 12.388, 17.184], [-2.324, 11.847, 16.978], [2.273, 15.95, 17.289], [-0.489, 15.319, 17.222], [-3.174, 14.601, 17.129], [-5.886, 14.235, 17.102], [1.387, 18.666, 16.982], [-1.288, 18.025, 17.137], [-4.04, 17.399, 17.17], [-6.792, 16.93, 17.006], [-2.209, 20.784, 17.09], [-4.888, 20.121, 17.202], [3.174, 17.464, 19.258], [-1.373, 13.602, 19.258], [-4.086, 13.05, 19.258], [0.461, 16.912, 19.258], [-2.252, 16.361, 19.258], [-4.966, 15.809, 19.258], [-7.679, 15.257, 19.258], [-0.418, 19.671, 19.258], [-3.132, 19.12, 19.258], [-5.845, 18.568, 19.258], [-0.494, 10.843, 19.258], [-4.011, 21.878, 19.258], [1.34, 14.153, 19.258], [-1.411, 9.187, 21.296], [0.423, 12.498, 21.296], [-2.29, 11.946, 21.296], [2.257, 15.809, 21.296], [-0.456, 15.257, 21.296], [-3.169, 14.705, 21.296], [-5.882, 14.153, 21.296], [1.378, 18.568, 21.296], [-1.335, 18.016, 21.296], [-4.048, 17.464, 21.296], [-6.762, 16.912, 21.296], [-2.215, 20.775, 21.296], [-4.928, 20.223, 21.296]]}, "run_times": ["search of a film's placings with PET-MAD (116 atoms): 190 s on 16 vCPUs (AMD EPYC).", "r²SCAN+rVV10 relaxation of a slab, 5 runs (52 to 116 atoms): 109 to 850 s each on 16 vCPUs (AMD EPYC, Intel Xeon)."]}